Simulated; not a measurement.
{"formula": "LaPtCuGa2", "space_group": "P4/nmm", "property": "relaxed structure and formation energy", "method": {"name": "r²SCAN", "program": "dft", "known_error": "On alloys and other crystals with few anions or none in our tests, it missed measured formation enthalpies by 0.05 eV per atom and volumes by 1.5% on average. Its competing phases and elements may have used any of our builds. Put on one zero, their energies agreed within 0.13 meV per atom in nine of ten, but about one magnetic run in fifty ended in another state."}, "notes": ["A learned potential took the relaxation's first steps, and DFT finished it. No distortion of lower symmetry was looked for, except any that an order of spins or orbitals brings, so the crystal may be unstable against one.", "The values with spin–orbit coupling rest on a further run, with no atom moved. All the others leave it out.", "The hull is built from a list of measured and predicted phases of these elements, in the same method. Most of those were relaxed by a learned potential and then loosely by DFT, which in a few left the potential's cell as it was.", "In our tests the cohesive energies of 22 transition metals missed by 0.4 eV per atom on average, and a compound carries its elements' errors in proportion.", "The states at the Fermi level are averaged over about 0.1 eV.", "A label such as Ga1 counts that element's sites, in the structure's order.", "The formation energy is relative to double hcp La, fcc Pt, fcc Cu and α-Ga.", "Our list of phases has no other structure of this formula, so none was compared."], "values": {"formation_energy_eV_per_atom": -0.797, "energy_above_hull_meV_per_atom": 13, "cohesive_energy_eV_per_atom": 4.63, "band_gap_eV": 0.0, "states_at_fermi_level_per_eV_per_atom": 0.63, "unenhanced_sommerfeld_coefficient_mJ_per_K2_per_mol_of_atoms": 1.48, "density_g_per_cm3": 9.36, "volume_Å3_per_atom": 19.05, "magnetic_order": "none", "formation_energy_with_spin_orbit_eV_per_atom": -0.792, "band_gap_with_spin_orbit_eV": 0.0, "states_at_fermi_level_with_spin_orbit_per_eV_per_atom": 0.59, "dimensions_of_bonding": 3, "is_polar": false, "nearest_neighbours_Å": {"Cu–Ga": 2.48, "Pt–Ga": 2.5, "La–Cu": 3.3}, "neighbours": {"La": "4 Cu at 3.30 Å, 4 Pt at 3.31 Å and 8 Ga (4 at 3.34 and 4 at 3.35 Å)", "Pt": "5 Ga (1 at 2.50 and 4 at 2.55 Å) and 4 La at 3.31 Å", "Cu": "4 Ga at 2.48 Å, 4 Cu at 3.09 Å and 4 La at 3.30 Å", "Ga1": "4 Pt at 2.55 Å, 4 Ga at 3.09 Å and 4 La at 3.34 Å", "Ga2": "4 Cu at 2.48 Å, 1 Pt at 2.50 Å and 4 La at 3.35 Å"}, "lowest_mixture_of_other_formulas": [{"formula": "LaPtGa2", "space_group": "Cmcm", "share_of_atoms": 0.8, "formation_energy_eV_per_atom": -1.013, "structure_is_by_analogy": true}, {"formula": "Cu", "share_of_atoms": 0.2}], "energy_above_that_mixture_meV_per_atom": 13}, "structure": {"origin_choice": 2, "cell": {"a": 4.364, "c": 10.006}, "sites": [["La", "2c", 0.25, 0.25, 0.2472], ["Pt", "2c", 0.25, 0.25, 0.6327], ["Cu", "2a", 0.75, 0.25, 0], ["Ga", "2b", 0.75, 0.25, 0.5], ["Ga", "2c", 0.25, 0.25, 0.8828]], "relaxed_in": "r²SCAN", "before_relaxation": {"source": "a calculated one from the Open Quantum Materials Database", "space_group": "P4/nmm", "origin_choice": 2, "cell": {"a": 4.373, "c": 10.094}, "sites": [["La", "2c", 0.25, 0.25, 0.2473], ["Pt", "2c", 0.25, 0.25, 0.6345], ["Cu", "2a", 0.75, 0.25, 0], ["Ga", "2b", 0.75, 0.25, 0.5], ["Ga", "2c", 0.25, 0.25, 0.8825]]}}, "notes_on_the_results": {"notes": ["No lower state came from starting with parallel or opposed spins."]}, "run_times": {"relaxation_and_ground_state": ["The learned potential PET-MAD, first guess at the structure, which DFT may not use (10 atoms): 11 s on 4 vCPUs (AMD EPYC).", "r²SCAN single point, 8 runs (10 atoms): from 11 s (192 k-points, light settings) to 25 s (192 k-points, spin-polarised, light settings) on 4 vCPUs (AMD EPYC), summing to 2.4 min.", "r²SCAN single point, 4 runs (20 atoms, spin-polarised, light settings): from 11 s (98 k-points) to 22 s (96 k-points) on 16 vCPUs (AMD EPYC), summing to 60 s.", "r²SCAN relaxation (10 atoms, 196 k-points, 5 steps): 18 s on 4 vCPUs (AMD EPYC).", "r²SCAN single point with band energies (10 atoms, 256 k-points, bands at 126 k-points): 13 s on 16 vCPUs (AMD EPYC).", "r²SCAN single point with density of states (10 atoms, 147 k-points, 1,176-point k-mesh for the density of states): 22 s on 4 vCPUs (AMD EPYC).", "r²SCAN+SOC single point with density of states (10 atoms, 147 k-points, 1,176-point k-mesh for the density of states): 25 s on 16 vCPUs (AMD EPYC).", "Together these used 39 vCPU-minutes."]}}